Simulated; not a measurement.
{"formula": "K3AlAs2", "space_group": "P-1", "property": "point defect", "of": {"defect": "interstitial H"}, "method": {"name": "HSE06 supercell at one k-point, with the atoms held where r²SCAN+rVV10 left them after a search in PBEsol, and corrected for its size", "program": "VASP 6.6.1, with our DFT code for the band gap and the permittivities, and pydefect 0.10.1 for the correction", "known_error": "Hydrogen's levels were 0.09 eV from measured ones on average in eight semiconductors."}, "notes": ["Charges from +1 to −1 were calculated, in a supercell of 96 atoms whose images lie 12.6 Å apart. There, at one mean-value k-point, away from Γ, VASP relaxed twelve defect structures with PBEsol, and then, with r²SCAN+rVV10, the best at each charge that the defect held. A relaxation stops, often at its first step in the second functional, once it is predicted to gain under 4 meV more in the first or 8 meV in the second, and that gain is counted. One that runs out of steps may have up to 50 meV left. The size correction (after Kumagai and Oba) uses a static permittivity of 9.0 to 13.5 by axis.", "Only its likeliest places were calculated, so a lower one may have been missed. Only the nearest neighbours are listed, so longer bonds may be left out."], "caution": "Some of these results are doubtful; see the notes after them.", "structure": {"cell": {"a": 8.983, "b": 12.05, "c": 15.443, "alpha": 96.96, "beta": 106.77, "gamma": 108}, "sites": [["K", "2i", 0.0122, 0.2611, 0.317], ["K", "2i", 0.0182, 0.101, 0.6941], ["K", "2i", 0.0698, 0.3923, 0.5897], ["K", "2i", 0.1531, 0.5812, 0.9757], ["K", "2i", 0.1701, 0.0747, 0.1562], ["K", "2i", 0.2157, 0.5809, 0.257], ["K", "2i", 0.3061, 0.8743, 0.9796], ["K", "2i", 0.3323, 0.7443, 0.6179], ["K", "2i", 0.3847, 0.3994, 0.8519], ["K", "2i", 0.3994, 0.8793, 0.4155], ["K", "2i", 0.4198, 0.0698, 0.7543], ["K", "2i", 0.4643, 0.4178, 0.3086], ["Al", "2i", 0.0867, 0.2318, 0.9468], ["Al", "2i", 0.1683, 0.1109, 0.5098], ["Al", "2i", 0.4173, 0.3559, 0.5088], ["Al", "2i", 0.4287, 0.2815, 0.0771], ["As", "2i", 0.1337, 0.9061, 0.54], ["As", "2i", 0.172, 0.7942, 0.1586], ["As", "2i", 0.2269, 0.373, 0.0948], ["As", "2i", 0.2775, 0.1284, 0.9315], ["As", "2i", 0.2852, 0.5112, 0.4614], ["As", "2i", 0.3023, 0.6635, 0.8147], ["As", "2i", 0.3071, 0.1582, 0.3916], ["As", "2i", 0.3661, 0.2797, 0.646]], "relaxed_in": "r²SCAN+rVV10", "starting_structure": "a measured one from the Crystallography Open Database"}, "values": {"host_band_gap_eV": 1.16, "stable_charges": null, "transition_levels": [{"charges": "+1/-1", "above_valence_band_eV": null, "below_conduction_band_eV": null}]}, "ground_state": {"method": "r²SCAN+rVV10", "program": "our DFT code", "energy_above_hull_meV_per_atom": 0, "magnetic_order": "none"}, "notes_on_the_results": {"notes": ["VASP then ran HSE06 on two of the defect's structures and on the perfect cell, with the atoms held. Those are the states that were stable in r²SCAN or might become so, and the hybrid hasn't tested any other charge. The valence-band top is the perfect cell's highest level, moved by r²SCAN's step from its k-point to the true top, and the gap of 1.2 eV is HSE06's by our DFT code.", "As the Fermi level rises through the gap, the defect's charge seems to go from +1 to −1. (+1/−1) isn't settled: at a charge of 0, the search for a trapped hole found only one that has at most a quarter of its orbital on any one atom, and whose depth this method can't give. Such a carrier can still be a small polaron that one atom shares with its neighbours. By r²SCAN or r²SCAN+rVV10, with the self-interaction taken out, most that we examined had over two thirds of their orbital on seven atoms. Whatever that state's energy, the charges +1 and −1 cross 0.46 eV above the valence-band top and 0.70 eV below the conduction-band bottom, so the acceptor level is at least that deep. The charge of +1 may not be stable at all, since the state at a charge of 0 may lie lower.", "Counting from the valence-band top, the study from r²SCAN+rVV10's energies, in the same gap, has (+1/−1) unsettled at 0.38 eV.", "At a charge of +1, it has 1 As at 1.55 Å. At a charge of −1, it has 1 Al at 1.70 Å and 1 K at 2.49 Å.", "Another form of this crystal is 3 meV per atom lower, so this one may be unstable to a distortion that this supercell can't hold.", "The remaining notes are on the crystal's structure and ground state.", "At its size, the gap in r²SCAN+rVV10 is typically 20 to 40% too narrow, by our tests, and can be under half the real one."]}, "run_times": {"this_property": ["Our DFT code, r²SCAN single point, 2 runs (48 atoms): 19 s (8 k-points) and 29 s (30 k-points) on 16 vCPUs.", "Our DFT code, r²SCAN single point with band energies, 3 runs (48 atoms, 18 k-points): from 20 s (bands at 7 k-points) to 2.4 min (bands at 94 k-points) on 16 vCPUs, summing to 3.6 min.", "Our DFT code, HSE06 single point (48 atoms, 4 k-points): 14 min on 32 vCPUs (Intel Xeon).", "Our DFT code, r²SCAN DFPT Γ-point phonons, permittivity and Born charges with their ground state (48 atoms, 18 k-points, further k-points of its own for the field's response): 93 min on 16 vCPUs (Intel Xeon).", "pydefect, finite-size charge corrections, 19 runs: 2 to 3 s each on 4 vCPUs (AMD EPYC), summing to 47 s.", "Its runs, timed or not, include those on the perfect crystal, and the semilocal search for the defect's structures."]}}